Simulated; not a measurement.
{"formula": "SrPtP2O7", "space_group": "Imma", "property": "band gap under pressure", "method": {"name": "r²SCAN, from cells of slightly less and more volume with the shape and atoms relaxed, at 0 K", "program": "dft", "known_error": "In our tests of r²SCAN on nine mostly stiff crystals without moments, the gap's dE/d ln V was on average 1.0 eV from the measured one and its dE/dP 7 meV per GPa, though a soft crystal's error per GPa can be many times that."}, "notes": ["The slopes leave out spin–orbit coupling, which can change them."], "caution": "The crystal's structure or ground state is in some doubt; see the notes after the results.", "structure": {"cell": {"a": 6.052, "b": 13.404, "c": 7.44}, "sites": [["Sr", "4a", 0, 0, 0], ["Pt", "4c", 0.25, 0.25, 0.25], ["P", "8h", 0, 0.1429, 0.5522], ["O", "4e", 0, 0.25, 0.6505], ["O", "8h", 0, 0.0629, 0.6898], ["O", "16j", 0.2128, 0.1402, 0.4369]], "relaxed_in": "r²SCAN", "starting_structure": "a guess, made by putting other elements into another crystal's structure, and relaxing or resizing it with learned potentials"}, "values": {"gap_slope_with_pressure_meV_per_GPa": -64.8, "gap_slope_with_log_volume_eV": 4.39, "least_direct_gap_slope_with_log_volume_eV": 4.31, "hydrostatic_bulk_modulus_GPa": 67.6}, "ground_state": {"method": "r²SCAN", "program": "dft", "energy_above_hull_meV_per_atom": 3, "band_gap_eV": 0.98, "band_gap_with_spin_orbit_eV": 0.99, "magnetic_order": "none"}, "notes_on_the_results": {"notes": ["With 2% less and more volume (steps of 0.02 in ln V), and the shape and atoms relaxed, the pressure changes by +1.43 and −1.28 GPa, which is a bulk modulus of 67.6 GPa. Each 1% of volume changes a by 0.64%, b by 0.20% and c by 0.16%.", "The r²SCAN gap changes by −89 meV when squeezed and by +86 meV when stretched, so dE/d ln V is 4.39 eV and dE/dP is −64.8 meV per GPa.", "The least direct gap changes by −87 meV when squeezed and by +85 meV when stretched, so its dE/d ln V is 4.31 eV and its dE/dP is −63.8 meV per GPa.", "The remaining notes are on the crystal's structure and ground state.", "The crystal's relaxation began in space group Pnma with 44 atoms in the primitive cell, and ended within 0.03 Å of the higher symmetry of space group Imma.", "In our tests on compounds of Rh, Ir, Pd, Pt or Au with oxygen or a halogen, so narrow a gap in r²SCAN was typically 45 to 65% narrower than HSE06's, which may itself be too wide."]}, "run_times": {"this_property": ["r²SCAN relaxation in a fixed cell, 6 runs (22 atoms, 135 k-points): from 7 s (1 step) to 25 s (5 steps) on 16 vCPUs, summing to 1.8 min.", "r²SCAN single point with band energies, 3 runs (22 atoms, bands at 39 k-points): from 6 s (32 k-points) to 18 s (75 k-points) on 16 vCPUs, summing to 38 s.", "Together these used 39 vCPU-minutes."]}}